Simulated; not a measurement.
{"material": "amorphous In₄₂Zn₃₃Sn₂₅ oxide", "nominal_atomic_percent": {"In": 17.07, "O": 59.35, "Sn": 10.16, "Zn": 13.41}, "how_its_cells_were_made": "The learned potential PET-MAD-S 1.6 cooled 6 melts of about 98 atoms (starting temperature 3300 to 3800 K) at 73 to 250 K/ps, with its pressure corrected to DFT's, to 45% of their starting temperature, and then to 300 K in a few ps. VASP, in r²SCAN+rVV10 without spin, then relaxed each glass's atoms and volume at 0 K. Springs kept the hot anions from pairing. So fast a quench leaves more disorder than a real glass has, and the composition may really crystallise or unmix.", "cell": "Number 3 of 6. One cell's values scatter about the glass's.", "atoms_in_the_cell": {"In": 16, "O": 57, "Sn": 10, "Zn": 13}, "structure": {"method": "A learned potential's quench, last relaxed in r²SCAN+rVV10 by our DFT code.", "cubic_cell_side_angstrom": 10.692, "positions_angstrom": {"In": [[6.61, 0.59, 9.85], [7.77, 3.1, 1.29], [7.25, 5.51, 4.69], [2.31, 6.8, 1.41], [10.51, 4.76, 3.33], [2.57, 10.39, 1.3], [9.96, 6.11, 6.95], [4.66, 8.2, 4.28], [2.24, 1.08, 8.48], [4.51, 10.02, 7.83], [5.38, 0.64, 3.29], [4.64, 6.78, 9.6], [4.17, 5.91, 6.44], [1.58, 3.25, 0.26], [8.46, 8.52, 10.05], [9.71, 2.96, 8.08]], "O": [[8.36, 7.31, 8.43], [0.49, 4.45, 7.73], [7.4, 9.92, 0.48], [7.71, 6.98, 3.18], [8.43, 1.36, 9.12], [9.13, 4.64, 1.74], [10.37, 2.99, 10.1], [4.0, 10.1, 4.38], [5.35, 4.82, 9.92], [1.19, 10.01, 5.63], [3.65, 1.0, 6.69], [4.6, 10.52, 1.47], [8.51, 4.53, 7.46], [6.31, 1.11, 5.46], [1.73, 0.59, 2.97], [2.96, 7.5, 5.53], [8.82, 4.14, 4.41], [9.51, 1.24, 4.12], [9.36, 1.33, 1.27], [6.37, 8.68, 5.53], [3.39, 5.77, 8.27], [9.28, 7.12, 0.66], [6.4, 7.38, 0.17], [3.47, 3.97, 6.0], [6.28, 2.37, 0.1], [6.43, 4.77, 2.16], [0.7, 7.34, 7.96], [7.13, 1.81, 2.86], [6.2, 5.89, 7.2], [8.86, 9.83, 5.95], [4.51, 0.81, 9.38], [0.2, 1.1, 7.96], [8.77, 1.87, 6.48], [1.31, 8.76, 1.12], [1.01, 3.27, 2.41], [3.53, 3.03, 0.99], [6.69, 9.91, 8.14], [2.96, 5.3, 2.93], [2.45, 9.68, 8.29], [1.16, 2.01, 5.51], [8.01, 4.81, 10.25], [0.6, 5.34, 5.24], [9.43, 9.37, 3.07], [8.44, 7.03, 5.73], [5.71, 2.96, 7.99], [3.96, 2.09, 4.11], [2.72, 3.01, 9.06], [0.66, 6.67, 2.83], [1.47, 0.93, 10.6], [5.25, 6.2, 4.63], [6.67, 9.62, 3.12], [3.01, 7.67, 10.36], [1.19, 5.38, 0.02], [4.98, 8.01, 7.88], [6.37, 3.67, 5.2], [4.34, 7.58, 2.28], [10.22, 9.6, 9.82]], "Sn": [[6.87, 4.57, 8.57], [2.53, 0.66, 4.82], [7.89, 2.39, 4.69], [7.61, 6.14, 1.3], [8.09, 8.67, 4.36], [6.92, 7.83, 7.22], [4.91, 2.58, 6.06], [10.33, 0.59, 5.9], [4.54, 2.92, 9.92], [10.12, 0.87, 10.12]], "Zn": [[0.08, 1.55, 2.7], [5.71, 8.86, 1.4], [1.31, 8.61, 9.65], [9.96, 5.1, 10.67], [7.54, 0.34, 6.85], [1.62, 5.69, 8.81], [1.74, 8.5, 6.78], [1.55, 3.83, 6.19], [3.0, 3.33, 2.89], [1.93, 6.43, 4.32], [4.83, 5.62, 2.73], [8.24, 10.68, 2.19], [10.38, 8.16, 2.01]]}}, "density": {"method": "The volume that VASP's r²SCAN+rVV10 gave after the learned potential's quench.", "known_error": "It was 4% from the measured density (root mean square) in 45 oxide glasses and dense films.", "g_per_cm3": 6.5}, "thermal_conductivity": {"method": "Calculated by the harmonic theory of Allen and Feldman, in r²SCAN+rVV10 without spin, by our plane-wave PAW DFT code. That relaxed the cell's atoms again at its volume, to 0.003 eV/Å, and found its force constants by perturbation theory, at 500 eV and Γ. They were interpolated to 4×4×4 wavevectors, with the long-ranged forces of the Born charges. A mode's diffusivity sums its couplings to the others by the heat flux, and we gave that sum's delta function a Gaussian's standard deviation of 1 meV, which is four spacings of the lower half of the modes. The modes have Bose–Einstein statistics, and the structure is frozen at every temperature. Anharmonicity, the long free paths of sound waves, any electrons' heat and a film's interfaces are left out.", "known_error": "It usually reads low, and it failed its check on films. For about 55 bulk oxide glasses at room temperature, it gave a median 0.8 of the measured value, and 0.65 to 1.1 for eight in ten. About a quarter of those were measured as diffusivities, which we multiplied by our own heat capacities. For 19 oxide and nitride films the median was 0.8 too, but that range was 0.5 to 1.6, and it predicted the changes between one laboratory's films no better than assuming none. In–Zn and In–Ga–Zn oxides read 0.45 to 0.75, and no oxide of Hf or Zr could be checked. Other temperatures are nearly unchecked, and the cold values can be much lower still, as Si₃N₄'s was at 100 K.", "at_300_k_w_per_m_k": 0.797, "along_x_y_and_z_at_300_k_w_per_m_k": [0.887, 0.771, 0.732], "by_temperature_w_per_m_k": {"100 K": 0.455, "150 K": 0.593, "200 K": 0.687, "250 K": 0.752, "300 K": 0.797, "400 K": 0.85, "500 K": 0.879, "600 K": 0.896}}, "dielectric_response": {"method": "Perturbation theory in r²SCAN+rVV10 by our DFT code, on a shifted 2×2×2 mesh, with the ions' part from the harmonic modes at Γ. One soft mode can dominate that part in a cell.", "known_error": "These weren't themselves checked against measurements. In 356 oxide cells both constants were a median 2% above those of a method in VASP, whose static constant erred by about 25% against measured oxides. That one was 1.6 to 1.8 times too high for five of nine films with much La or Zr, and only 0.4 to 0.6 of the four highest measured constants, those of Nb₂O₅, SrTa₂O₆, LaLuO₃ and a bismuth borate.", "electronic_dielectric_constant": 4.41, "static_dielectric_constant": 18.5, "mean_born_charges_e": {"In": 3.25, "O": -2.11, "Sn": 4.0, "Zn": 2.17}}, "notes_on_the_results": {"remarks": ["2 of the 6 melts showed Bragg peaks at first, and ended amorphous only when cooled again, faster."]}, "run_times": ["r²SCAN+rVV10 relaxation, perturbation theory with a field and Allen–Feldman sums in our DFT code (96 atoms): 578 s on 16 vCPUs (AMD EPYC)."]}